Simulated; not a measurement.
{"formula": "Rb3U2PuO9", "space_group": "P3m1", "property": "electric field gradients and quadrupole couplings", "method": {"name": "r²SCAN+U (U = 1 eV on uranium and 1 eV on Pu)", "program": "dft", "known_error": "In our tests on 74 crystals, none a known magnet or with a U, 83 quadrupole couplings lay typically 10% from the measured ones, but small ones can be far off, and in four salts with nearly degenerate d orbitals Fe's Mössbauer splittings were mostly 1.6 to 3 times too large."}, "notes": ["The gradients are for atoms at rest. Vzz is the tensor's principal value of largest size. A coupling is the size of eQVzz/h, for the isotope's tabulated quadrupole moment Q (Stone, IAEA, INDC(NDS)-0833, 2021). A site's number counts its element's sites in the structure's order.", "Spin–orbit coupling is left out, which can move the gradients at and beside U and Pu. In our tests it moved some heavy elements' by next to nothing, and Bi's in Bi₂Se₃ by over half.", "The gradients are those of the magnetic state, whose order, uneven filling of the orbitals or slight distortion can give a site a gradient or an asymmetry that the structure's symmetry forbids. Where it makes a site's atoms differ, the largest is given. An NQR line leaves out the hyperfine field of that order, which would split it.", "The remaining notes are on the crystal's structure and ground state.", "The ground state's moments on uranium and plutonium are the spins alone, without the orbital moments that spin–orbit coupling brings. The real moments on uranium and plutonium, and their order, may be quite different, or they may vanish.", "In our tests on UO₂, CeO₂ and CeF₃, the gap in r²SCAN+U was about 1 to 3 eV too narrow (against the measured gaps in Chen and Kaltsoyannis, J. Phys. Chem. C 126, 11426, 2022; Lukens et al., Chemical Science, 2023; and Itoh et al., Journal of Luminescence, 2009).", "With spin–orbit coupling a gap in r²SCAN+U is usually too narrow, so it needn't be nearer the real one than the gap without.", "r²SCAN+U can choose the wrong magnetic order, or give one to a crystal that really has none.", "With a U, an order of the f orbitals can distort a crystal far more than it really does."], "caution": "The crystal's structure or ground state is in some doubt; see the notes after the results.", "structure": {"cell": {"a": 6.129, "c": 7.546}, "sites": [["Rb", "1a", 0, 0, 0], ["Rb", "1b", "1/3", "2/3", 0.3306], ["Rb", "1c", "2/3", "1/3", 0.6646], ["U", "1a", 0, 0, 0.4976], ["U", "1b", "1/3", "2/3", 0.8309], ["Pu", "1c", "2/3", "1/3", 0.1673], ["O", "3d", 0.1703, 0.8297, 0.6689], ["O", "3d", 0.4937, 0.5063, 0.9877], ["O", "3d", 0.8361, 0.1639, 0.3377]], "relaxed_in": "r²SCAN+U (U = 1 eV on uranium and 1 eV on Pu)", "starting_structure": "a calculated one from the Alexandria database"}, "values": {"sites": {"Rb1": {"Vzz_1e21_V_per_m2": 0.021, "asymmetry": 0.0, "Vzz_axis": "along c", "isotope": "87Rb", "quadrupole_coupling_size_MHz": 0.066, "highest_NQR_line_MHz": 0.033}, "Rb2": {"Vzz_1e21_V_per_m2": 0.47, "asymmetry": 0.0, "Vzz_axis": "along c", "isotope": "87Rb", "quadrupole_coupling_size_MHz": 1.51, "highest_NQR_line_MHz": 0.753}, "Rb3": {"Vzz_1e21_V_per_m2": -0.33, "asymmetry": 0.0, "Vzz_axis": "along c", "isotope": "87Rb", "quadrupole_coupling_size_MHz": 1.07, "highest_NQR_line_MHz": 0.537}, "U1": {"Vzz_1e21_V_per_m2": null}, "U2": {"Vzz_1e21_V_per_m2": null}, "Pu": {"Vzz_1e21_V_per_m2": null}, "O1": {"Vzz_1e21_V_per_m2": 2.78, "asymmetry": 0.04, "isotope": "17O", "quadrupole_coupling_size_MHz": 1.72, "highest_NQR_line_MHz": 0.515}, "O2": {"Vzz_1e21_V_per_m2": 2.58, "asymmetry": 0.1, "isotope": "17O", "quadrupole_coupling_size_MHz": 1.6, "highest_NQR_line_MHz": 0.478}, "O3": {"Vzz_1e21_V_per_m2": 1.7, "asymmetry": 0.16, "isotope": "17O", "quadrupole_coupling_size_MHz": 1.05, "highest_NQR_line_MHz": 0.314}}}, "ground_state": {"method": "r²SCAN+U", "program": "dft", "energy_above_hull_meV_per_atom": 43, "magnetic_order": "antiferromagnetic", "kind_of_order_is_decided_in_this_method": false}, "notes_on_the_results": {"notes": ["In 10²¹ V/m², Vzz comes out as +3.79 (asymmetry 0.00) at U1, +4.67 (asymmetry 0.00) at U2 and −21.9 (asymmetry 0.00) at Pu. That isn't given as a value, since the f shell may be partly filled, and this calculation can't be relied on for which of its orbitals are filled.", "The remaining notes are on the crystal's structure and ground state.", "The crystal's structure is within 0.1 Å of space group P-3m1.", "The crystal's relaxation began in space group P-3m1 with 15 atoms in the primitive cell, and didn't keep that symmetry.", "The magnetic order is undecided, since the lowest states are too close to rank with confidence.", "The electrons with a U may settle in several states, and this is the lowest that a search found in this cell."]}, "run_times": {"this_property": ["r²SCAN+U single point with electric field gradients (30 atoms, 72 k-points, spin-polarised): 2.8 min on 16 vCPUs (Intel Xeon)."]}}